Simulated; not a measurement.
{"formula": "PbNp2Br8", "space_group": "C2/m", "property": "effective masses", "method": {"name": "r²SCAN+rVV10 without spin–orbit coupling or phonons, as the bare bands' conductivity masses, averaged over each edge's carriers at 300 K", "program": "The DFT code and BoltzTraP2 26.3.1"}, "notes": ["A carrier's mass is the harmonic mean over directions.", "The distance to the next band is the least at one k-point, among the states within 0.1 eV of the edge.", "A density-of-states mass is that of one band with both spins which would hold as many carriers.", "The moments are held in their order, which a real crystal may have lost at 300 K. Another order, even of nearly the same energy, can halve or double a heavy mass.", "Values are capped at 50 mₑ. A heavier mass is only rough, and the interpolation's noise can make it far too light.", "In reality an actinide's 5f bands are much changed by spin–orbit coupling and by correlation, which are left out, so the figures for any edge that is made of them are only a rough guide.", "Coordinates of k are in the reciprocal axes of the conventional cell.", "The remaining notes are on the crystal's structure and ground state.", "A partly filled 5f shell has several states in r²SCAN, and a calculation can end in one that is up to 0.1 eV per atom above the lowest, with another gap and another ranking of the magnetic orders.", "The ground state's moments on neptunium are the spins alone, without the orbital moments that spin–orbit coupling brings. The real moments on neptunium, and their order, may be quite different, or they may vanish.", "r²SCAN puts the filled 5f levels of neptunium too high and the empty ones too low, so the real gap may be much wider than r²SCAN's, as it was by 1.5 to 2 eV in our tests of three dioxides.", "With spin–orbit coupling a gap in r²SCAN+rVV10 is usually too narrow, so it needn't be nearer the real one than the gap without.", "r²SCAN+rVV10 can choose the wrong magnetic order, or give one to a crystal that really has none."], "caution": "Some of these results are doubtful; see the notes after them.", "structure": {"cell": {"a": 21.698, "b": 4.194, "c": 7.725, "beta": 90.57}, "sites": [["Pb", "2a", 0, 0, 0], ["Np", "4i", 0.339, 0, 0.6653], ["Br", "4i", 0.1107, 0, 0.5527], ["Br", "4i", 0.1407, 0, 0.0484], ["Br", "4i", 0.2636, 0, 0.3168], ["Br", "4i", 0.48, 0, 0.7306]], "relaxed_in": "r²SCAN+rVV10", "starting_structure": "a calculated one from the Alexandria database"}, "values": {"electron_mass_mₑ": 12, "electron_masses_by_direction_mₑ": {"along b": 5.4, "at 10° from c": 21, "at 10° from the normal to the bc plane": "over 50"}, "electron_mass_within_layers_mₑ": 9.8, "electron_density_of_states_mass_mₑ": 5.9, "effective_density_of_conduction_states_at_300_K_per_cm3": 3.6e+20, "conduction_bottom_at": "Γ", "distance_to_the_next_conduction_band_of_its_spin_eV": 0.0, "distance_to_the_conduction_bottom_of_the_other_spin_eV": 0.55, "hole_mass_mₑ": 8.0, "hole_masses_by_direction_mₑ": {"along b": 3.0, "at 11° from [101]": 47, "at 30° from c": "over 50"}, "hole_mass_within_layers_mₑ": 5.6, "hole_density_of_states_mass_mₑ": 9.0, "effective_density_of_valence_states_at_300_K_per_cm3": 6.8e+20, "valence_top_at": "near k = (0.83, 0.08, 0.44)", "distance_to_the_next_valence_band_of_its_spin_eV": 0.0, "distance_to_the_valence_top_of_the_other_spin_eV": 1.02}, "ground_state": {"method": "r²SCAN+rVV10", "program": "dft", "energy_above_hull_meV_per_atom": 43, "magnetic_order": "ferromagnetic", "kind_of_order_is_decided_in_this_method": false}, "notes_on_the_results": {"notes": ["Electrons, whose edge lies at Γ: 5.42 mₑ along b, 21.4 at 10° from c and 69 at 10° from the normal to the bc plane, with a harmonic mean of 12.2. Within the layers the mass runs from 5.42 mₑ along b to 49.0 at 16° from [101], with a harmonic mean of 9.76. Their density-of-states mass, that of one band with both spins which would hold as many carriers as all their valleys do, is 5.88 mₑ. At the edge's own wavevector, the next band of its spin lies 0.05 eV higher. Among the states within 0.1 eV of the edge, that vertical distance falls to zero. The other spin's edge lies about 0.55 eV higher.", "Holes, whose edge lies at a point near k = (0.83, 0.08, 0.44): 2.96 mₑ along b, 47.0 at 11° from [101] and 76 at 30° from c, with a harmonic mean of 8.05. Within the layers the mass runs from 2.96 mₑ along b to 47.2 at 16° from [101], with a harmonic mean of 5.56. Their density-of-states mass, that of one band with both spins which would hold as many carriers as all their valleys do, is 9.00 mₑ. At the edge's own wavevector, the next band of its spin lies 0.05 eV lower. Among the states within 0.1 eV of the edge, that vertical distance falls to zero. The other spin's edge lies about 1.02 eV lower.", "The gap of these bands, 1.76 eV, is well under HSE06's, 3.08, so their edges may be other states than the real ones, or have other shapes.", "The remaining notes are on the crystal's structure and ground state.", "The magnetic order is undecided, since the lowest states are too close to rank with confidence.", "The gap depends on the order: in r²SCAN+rVV10 and on the same k-points, another state, with opposed spins and no net moment, has a gap that is 0.05 eV wider."], "on_the_method": {"known_error": "We have no test on magnets or on bands as narrow as its electrons' and holes', whose masses depend strongly on the functional, and whose real carriers often hop as small polarons."}}, "run_times": {"this_property": ["r²SCAN+rVV10 single point with band energies, 6 runs (11 atoms, 150 k-points, spin-polarised): from 68 s (bands at 1 k-point) to 4.3 min (bands at 320 k-points) on 16 vCPUs, summing to 15 min.", "BoltzTraP2, band interpolation and Boltzmann transport (11 atoms, 15 bands, 404 irreducible k-points): 9 s on 4 vCPUs (AMD EPYC).", "Together these used 3.9 vCPU-hours."]}}